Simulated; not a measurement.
{"formula": "NbCo2", "space_group": "Fd-3m", "property": "the formation energy and the cohesive energy", "method": {"name": "the RPA on formation and cohesion, starting from the crystal as relaxed in r²SCAN", "program": "VASP 6.6.1", "as_run": ["VASP calculated the energy by the RPA, with exact exchange, on r²SCAN's orbitals, for the structure that r²SCAN relaxed, and moved no atom."], "by_quantity": ["formation energy: RPA; from ferromagnetic hcp Co", "cohesive energy: RPA"], "in_general": "Exact exchange plus correlation in the random-phase approximation (RPA), on r²SCAN's orbitals, for the relaxed crystal, its elements and most free atoms, without vibrations. It takes metals and magnets. In our tests it missed 41 measured formation enthalpies by 0.05 eV per atom on average, and r²SCAN by 0.07. Twelve light insulators' cohesive energies were 0.1 to 0.4 eV per atom below the measurements in Goldzak et al. (2022). VASP gives the exchange and correlation energies. In a second check, our DFT code repeats them for the crystal and most elements, but no free atom. Our own scripts combine and extrapolate runs with several cutoffs, k-meshes, boxes and frozen cores.", "caveats": ["In our two tests on magnetic alloys the RPA was no surer than r²SCAN: both came within 0.02 eV per atom of CoPt's measured formation enthalpy, and bound FePt about 0.1 too strongly.", "The error is judged from the changes with the k-mesh and from tests against a second program. The cohesive energy's error also has an allowance for the free atoms, which is largest, and partly a guess, for an open d shell. Both errors leave out the RPA's own error.", "The RPA's orbitals, r²SCAN's and not PBEsol's, were chosen here partly because they matched measured energies and volumes slightly better, in tests that may have included this crystal."]}, "notes": ["VASP calculated the energy by the RPA, with exact exchange, on r²SCAN's orbitals, for the structure that r²SCAN relaxed, and moved no atom.", "In our two tests on magnetic alloys the RPA was no surer than r²SCAN: both came within 0.02 eV per atom of CoPt's measured formation enthalpy, and bound FePt about 0.1 too strongly.", "The energy of NbCo₂ is raised by an estimated 0.05 eV per atom, in step with its pure elements' when their magnetism is taken from PBEsol's orbitals, which give truer moments.", "Each code has its own such shift, which cancels in a formation energy as far as the atoms keep their elements' moments.", "The error is judged from the changes with the k-mesh and from tests against a second program. The cohesive energy's error also has an allowance for the free atoms, which is largest, and partly a guess, for an open d shell. Both errors leave out the RPA's own error. The calculations went as far as 64 k-points for NbCo₂, with reduced cutoffs on the finest mesh."], "values": {"formation_energy_by_the_RPA_in_eV_per_atom": "-0.03 (from ferromagnetic hcp Co)", "cohesive_energy_by_the_RPA_in_eV_per_atom": 5.17}, "structure": {"origin_choice": 2, "cell": {"a": 6.778}, "sites": [["Nb", "8a", 0.125, 0.125, 0.125], ["Co", "16d", 0.5, 0.5, 0.5]], "relaxed_in": "r²SCAN", "starting_structure": "a measured one from the Crystallography Open Database"}, "notes_on_the_results": {"notes": ["Formation energy by the RPA: −0.03 ± 0.06 eV per atom, from bcc Nb (space group Im-3m) and ferromagnetic hcp Co (space group P6_3/mmc), whose energies were found beforehand. r²SCAN makes the moments of metallic Co too large, so the magnetic part of its energy is the RPA's on PBEsol's orbitals, which in VASP raises the metal's energy by 0.09 eV for each Co atom. Solid Nb and Co are as r²SCAN+rVV10 relaxed them.", "r²SCAN itself gives a formation energy of −0.069 eV per atom, from ferromagnetic fcc Co (space group Fm-3m, lower in r²SCAN than its usual form). From the RPA's forms of the elements it would give about −0.09.", "Cohesive energy by the RPA: 5.17 ± 0.42 eV per atom, from free atoms, without zero-point motion. For comparison, it gives 7.0 ± 0.3 for bcc Nb and 4.2 ± 0.6 for ferromagnetic hcp Co, in eV per atom.", "r²SCAN itself gives a cohesive energy of 5.36 eV per atom.", "NbCo₂ was run with spin, in the magnetic order that it was relaxed in, and r²SCAN's orbitals give it up to 1.6 μB on an atom."], "on_the_method": {"uncertainty_of_the_calculation": {"formation energy": "0.06 eV per atom", "cohesive energy": "0.42 eV per atom"}}}, "run_times": {"this_calculation": ["Choice of k-meshes: 1 s on 4 vCPUs (AMD EPYC).", "VASP, r²SCAN ground state, 2 runs (6 atoms, spin-polarised): 48 s (3×3×3 k-mesh) and 5.5 min (12×12×12 k-mesh) on 16 vCPUs (AMD EPYC).", "VASP, RPA@r²SCAN total energy with its ground state (6 atoms, 3×3×3 k-mesh, 460 eV cutoff, all bands, 307 eV response cutoff, spin-polarised): 49 min on 32 vCPUs (AMD EPYC).", "VASP, RPA@r²SCAN total energy at reduced cutoffs with its ground state, 2 runs (6 atoms, 380 eV cutoff, bands to 220 eV, 150 eV response cutoff, spin-polarised): 7.2 min (3×3×3 k-mesh) and 13 min (32 k-points) on 16 vCPUs (AMD EPYC).", "VASP, RPA@r²SCAN total energy at reduced cutoffs with its ground state (6 atoms, 4×4×4 k-mesh, 380 eV cutoff, bands to 220 eV, 150 eV response cutoff, spin-polarised): 16 min on 32 vCPUs (AMD EPYC).", "Together these used 42 vCPU-hours."]}}